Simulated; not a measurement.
{"material": "amorphous SiO₂/largely crystalline HfO₂ with an oxide layer of 75% Zr and 25% Ca", "family": "dipole layers between amorphous silica and largely crystalline hafnia", "design": {"dopant": "Zr", "codopant": "Ca", "share": 25}, "added_cations_1e14_per_cm2": {"Ca": 1.81, "Zr": 5.44}, "method": "Learned potentials made this structure. NEP89 quenched the two films, and PET-MAD relaxed them, and then, with every mass set to 25 u, melted the middle of the stack at 5000 K, held it at 3200 K for 4.5 ps, cooled it to 1400 K in 9 ps and then to 100 K, and relaxed it. r²SCAN at 500 eV (PAW, Γ point, dipole correction) then relaxed it for up to 12 steps, towards 0.12 eV/Å. Atoms tagged 0 stayed where the potentials put them, and those tagged 2 moved as one body. The undoped stacks' and crystalline oxides' values were calculated beforehand in the DFT code, with the same PAW files. A threshold shift is the vacuum step of a blank, which is the same stack with a layer of HfO₂, less this stack's.", "check_against_measurements": "This method missed its check: for six elements, differences between mean shifts were 0.32 V off, where 0.25 was allowed and predicting no change gives 0.44. That supports a large change's direction, and not its size. The other quantities are unchecked. No measured shift was compared for Ca. No measured shift was compared for Zr.", "limits": "There is no silicon channel, gate metal or fixed charge, and the layer was put at the interface by hand. The potentials have no explicit long-range electrostatics. PET-MAD's energies favour large dipoles more than r²SCAN's do, so it probably exaggerates differences between layers. The slab's free faces can set its gap. The melt's height is fixed by an assumed volume for each oxide, which the added thickness mostly repeats.", "note": "This is one small glass. Its step scatters from glass to glass by 0.6 to 1.2 V, depending on the layer, so only the mean of many is a prediction. A state's shares are as the DFT code divides it among the atoms, and another division would give other shares.", "zero_of_the_shifts": "The blank only adds HfO₂ to HfO₂, which should shift nothing, yet its vacuum step lies 0.26 ± 0.05 V from that of the stack with no layer, for an unknown cause. So the zero of these shifts is unsure by about that much, and those from the blank were mostly more negative than the measured ones.", "threshold_shift_of_all_cells_V": {"mean": -0.308, "standard_error": 0.065, "cells": 126, "mean_from_the_stack_with_no_layer": -0.053}, "r2SCAN": {"vacuum_step_hafnia_less_silica_eV": -1.317, "slab_gap_eV": 4.213, "highest_filled_state_shares": {"Si": 0.0, "O": 0.95, "Hf": 0.04, "Zr": 0.0, "Ca": 0.01}, "lowest_empty_state_shares": {"Si": 0.01, "O": 0.31, "Hf": 0.02, "Zr": 0.65, "Ca": 0.0}, "threshold_shift_V": -0.209, "largest_force_left_eV_per_angstrom": 0.083, "dopants": {"Ca": {"effective_coordination_number": 5.76, "oxygen_bond_angstrom": 2.413, "share_of_its_oxygens_on_Si": 0.25, "share_of_its_oxygens_on_Hf": 0.83}, "Zr": {"effective_coordination_number": 4.68, "oxygen_bond_angstrom": 2.04, "share_of_its_oxygens_on_Si": 0.43, "share_of_its_oxygens_on_Hf": 0.43}}, "Si_O_Si_bridges": 41, "oxygens_on_one_Si": 14, "O_O_bonds": 0}, "structure_from_the_learned_potentials": {"cell_angstrom": [10.5, 10.5, 29.0], "elements": "Si Si O O Si O Si O Si Si O O O O O O Si O O Si O O Si O O O O O Si O O O O Si O O Si Si O O Si O Si Si O O Si Si O O O O O O Si O O O O O O O Si O O Si O Si Si O O Si O O O Hf Hf O Hf Hf O Hf Hf O O O O O O Hf O O O O O O O O O Hf Hf O O O Hf Hf O O O Hf O O O O Hf O Hf O O Hf Hf O Hf Hf Hf Hf O O O O O Hf O Hf O O O O O Hf O O O Hf O O O Zr Zr Zr O O O O Ca O O O O Ca Zr Zr O O Zr O", "tags": "1010111100011110001000011011000000011001111000111010100111000110000100011122122211121221221112212221211211121222212111221211212111222211212111221111111111111111111111", "positions_angstrom": [[1.02, 3.848, 11.52], [3.743, 7.962, 6.117], [1.281, 5.396, 11.881], [6.683, 7.696, 8.012], [0.196, 6.631, 12.035], [1.374, 8.059, 9.303], [6.772, 10.041, 12.0], [2.711, 5.634, 9.184], [7.82, 4.75, 7.17], [2.595, 2.684, 7.447], [5.491, 1.182, 6.284], [4.936, 3.088, 12.51], [4.474, 7.216, 12.388], [6.588, 5.846, 13.017], [5.996, 10.145, 10.568], [7.615, 5.301, 8.689], [2.109, 6.927, 8.427], [10.08, 1.79, 8.283], [6.234, 6.713, 10.457], [6.416, 6.373, 8.897], [4.412, 10.348, 8.246], [3.906, 3.559, 7.766], [4.159, 0.345, 6.709], [0.214, 10.465, 12.808], [4.907, 10.448, 15.819], [9.396, 4.462, 7.007], [3.073, 5.053, 14.322], [4.21, 1.464, 10.467], [6.806, 7.455, 6.4], [1.114, 6.364, 7.295], [6.284, 1.548, 8.78], [2.072, 2.208, 8.883], [2.573, 7.153, 5.265], [4.028, 4.717, 8.887], [5.128, 5.672, 8.234], [0.397, 3.731, 10.023], [10.263, 8.159, 9.507], [6.64, 1.864, 7.215], [7.368, 5.939, 6.145], [3.31, 0.474, 13.799], [9.331, 0.618, 16.688], [10.414, 3.216, 12.503], [9.845, 0.101, 11.454], [9.496, 8.738, 6.472], [3.752, 9.564, 5.817], [1.523, 3.654, 6.773], [3.99, 2.874, 11.242], [0.55, 2.224, 9.454], [4.462, 4.087, 10.277], [0.493, 5.216, 5.077], [9.438, 6.181, 12.906], [6.892, 3.44, 6.938], [1.25, 2.396, 14.707], [9.544, 8.254, 8.034], [1.056, 6.641, 5.703], [10.032, 6.942, 10.561], [9.81, 9.436, 10.357], [0.145, 1.272, 10.68], [3.296, 7.754, 7.682], [2.926, 1.389, 6.556], [8.011, 1.134, 6.817], [9.222, 9.511, 16.875], [4.822, 0.651, 14.333], [10.473, 7.84, 5.52], [5.292, 7.533, 5.785], [9.605, 1.288, 6.789], [10.063, 10.273, 6.407], [5.193, 0.595, 9.511], [0.107, 3.94, 6.069], [7.954, 8.522, 5.93], [10.096, 2.412, 5.681], [6.051, 7.047, 12.034], [2.836, 3.269, 16.861], [1.337, 9.507, 15.724], [1.897, 4.064, 22.106], [8.616, 0.563, 23.488], [3.323, 9.07, 16.956], [4.615, 7.569, 21.912], [3.37, 0.565, 23.497], [6.03, 2.314, 22.387], [7.722, 3.436, 13.802], [4.453, 0.469, 19.846], [1.487, 6.031, 18.462], [9.867, 4.067, 21.901], [0.682, 4.064, 18.189], [9.866, 0.566, 21.905], [4.666, 2.318, 23.864], [5.884, 9.493, 20.345], [4.615, 0.569, 21.909], [0.783, 5.815, 22.387], [9.951, 4.333, 15.122], [5.519, 3.461, 17.969], [10.44, 1.146, 17.835], [9.864, 7.566, 21.902], [1.896, 7.567, 22.107], [5.555, 0.812, 18.198], [9.914, 2.318, 23.862], [7.474, 9.316, 23.911], [7.473, 5.811, 23.916], [7.264, 2.152, 18.701], [6.03, 9.315, 22.389], [1.188, 7.638, 12.874], [8.635, 2.379, 20.198], [2.223, 2.315, 23.923], [9.089, 7.513, 19.872], [9.741, 0.591, 19.852], [5.668, 5.785, 20.095], [2.224, 9.316, 23.922], [10.428, 9.245, 20.181], [3.368, 7.565, 23.499], [7.145, 0.565, 22.096], [4.616, 4.072, 21.912], [1.895, 0.565, 22.109], [3.36, 2.287, 19.474], [0.783, 2.315, 22.391], [5.847, 2.336, 20.301], [4.583, 4.063, 19.738], [10.019, 7.052, 18.195], [9.915, 9.311, 23.862], [8.619, 7.562, 23.488], [4.46, 1.94, 16.906], [7.472, 2.313, 23.91], [1.655, 2.27, 18.342], [5.206, 7.79, 19.569], [0.782, 9.314, 22.39], [1.377, 0.411, 14.328], [7.146, 4.065, 22.097], [8.981, 7.127, 15.606], [8.459, 5.668, 20.09], [2.873, 0.708, 17.391], [7.142, 7.563, 22.104], [3.368, 4.065, 23.498], [9.914, 5.812, 23.859], [8.618, 4.062, 23.486], [0.591, 5.797, 20.254], [0.7, 2.191, 20.162], [4.665, 5.816, 23.873], [8.023, 0.213, 19.069], [2.222, 5.816, 23.918], [9.616, 4.113, 19.734], [3.248, 5.355, 19.034], [7.276, 7.786, 18.962], [4.667, 9.318, 23.868], [6.028, 5.813, 22.395], [3.443, 8.015, 15.193], [2.421, 3.037, 11.648], [8.304, 3.818, 18.185], [9.564, 2.677, 14.139], [5.856, 4.046, 14.006], [2.98, 6.98, 13.658], [7.898, 1.358, 16.792], [6.645, 5.134, 15.554], [8.259, 0.274, 11.921], [1.901, 7.939, 17.778], [6.905, 9.536, 17.38], [1.197, 6.046, 16.298], [5.008, 8.031, 17.596], [3.606, 9.297, 19.284], [6.869, 8.449, 12.335], [7.063, 5.588, 17.836], [8.395, 5.668, 14.489], [0.091, 7.977, 16.469], [5.065, 2.232, 14.96], [5.958, 0.256, 13.242], [1.673, 4.268, 15.5], [9.833, 0.893, 15.165]]}, "structure_after_r2SCAN": {"cell_angstrom": [10.5, 10.5, 29.0], "elements": "Si Si O O Si O Si O Si Si O O O O O O Si O O Si O O Si O O O O O Si O O O O Si O O Si Si O O Si O Si Si O O Si Si O O O O O O Si O O O O O O O Si O O Si O Si Si O O Si O O O Hf Hf O Hf Hf O Hf Hf O O O O O O Hf O O O O O O O O O Hf Hf O O O Hf Hf O O O Hf O O O O Hf O Hf O O Hf Hf O Hf Hf Hf Hf O O O O O Hf O Hf O O O O O Hf O O O Hf O O O Zr Zr Zr O O O O Ca O O O O Ca Zr Zr O O Zr O", "tags": "1010111100011110001000011011000000011001111000111010100111000110000100011122122211121221221112212221211211121222212111221211212111222211212111221111111111111111111111", "positions_angstrom": [[0.957, 3.806, 11.519], [3.743, 7.962, 6.117], [1.208, 5.345, 11.924], [6.683, 7.696, 8.012], [0.125, 6.595, 12.014], [1.369, 8.059, 9.303], [6.727, 10.013, 11.994], [2.711, 5.636, 9.187], [7.82, 4.75, 7.17], [2.595, 2.684, 7.447], [5.491, 1.182, 6.284], [4.85, 3.033, 12.51], [4.414, 7.205, 12.342], [6.501, 5.813, 13.011], [5.97, 10.124, 10.556], [7.615, 5.301, 8.689], [2.109, 6.927, 8.427], [10.08, 1.79, 8.283], [6.23, 6.702, 10.457], [6.416, 6.373, 8.897], [4.412, 10.348, 8.246], [3.906, 3.559, 7.766], [4.159, 0.345, 6.709], [0.153, 10.422, 12.779], [4.788, 10.38, 15.774], [9.396, 4.462, 7.007], [3.021, 5.007, 14.285], [4.186, 1.452, 10.44], [6.806, 7.455, 6.4], [1.114, 6.364, 7.295], [6.284, 1.548, 8.78], [2.072, 2.208, 8.883], [2.573, 7.153, 5.265], [4.028, 4.717, 8.887], [5.128, 5.672, 8.234], [0.365, 3.706, 10.012], [10.254, 8.131, 9.499], [6.64, 1.864, 7.215], [7.368, 5.939, 6.145], [3.226, 0.44, 13.758], [9.194, 0.53, 16.625], [10.315, 3.165, 12.451], [9.795, 0.066, 11.426], [9.496, 8.738, 6.472], [3.752, 9.564, 5.817], [1.523, 3.654, 6.773], [3.936, 2.85, 11.22], [0.55, 2.2, 9.455], [4.43, 4.075, 10.281], [0.493, 5.216, 5.077], [9.344, 6.174, 12.858], [6.892, 3.44, 6.938], [1.143, 2.331, 14.639], [9.544, 8.254, 8.034], [1.056, 6.641, 5.703], [10.028, 6.882, 10.511], [9.754, 9.381, 10.358], [0.132, 1.215, 10.651], [3.296, 7.754, 7.682], [2.926, 1.389, 6.556], [8.011, 1.134, 6.817], [9.078, 9.426, 16.797], [4.736, 0.604, 14.302], [10.473, 7.84, 5.52], [5.292, 7.533, 5.785], [9.605, 1.288, 6.789], [10.063, 10.273, 6.407], [5.188, 0.591, 9.506], [0.107, 3.94, 6.069], [7.954, 8.522, 5.93], [10.096, 2.412, 5.681], [5.997, 7.026, 12.03], [2.687, 3.199, 16.793], [1.226, 9.424, 15.677], [1.714, 3.975, 22.046], [8.434, 0.474, 23.428], [3.169, 8.996, 16.91], [4.432, 7.48, 21.852], [3.187, 0.476, 23.437], [5.848, 2.226, 22.327], [7.619, 3.382, 13.762], [4.299, 0.388, 19.788], [1.322, 5.934, 18.403], [9.684, 3.979, 21.842], [0.515, 3.981, 18.129], [9.683, 0.477, 21.845], [4.483, 2.23, 23.804], [5.707, 9.409, 20.287], [4.433, 0.48, 21.85], [0.6, 5.726, 22.327], [9.857, 4.27, 15.032], [5.369, 3.392, 17.917], [10.293, 1.049, 17.776], [9.682, 7.478, 21.842], [1.713, 7.478, 22.047], [5.406, 0.73, 18.145], [9.731, 2.229, 23.802], [7.291, 9.227, 23.851], [7.29, 5.722, 23.856], [7.116, 2.056, 18.649], [5.848, 9.226, 22.329], [1.107, 7.621, 12.826], [8.481, 2.281, 20.142], [2.04, 2.227, 23.863], [8.924, 7.433, 19.812], [9.594, 0.501, 19.792], [5.499, 5.698, 20.036], [2.041, 9.227, 23.862], [10.275, 9.156, 20.125], [3.185, 7.477, 23.439], [6.962, 0.476, 22.036], [4.433, 3.984, 21.852], [1.713, 0.477, 22.049], [3.211, 2.204, 19.379], [0.6, 2.226, 22.331], [5.681, 2.244, 20.241], [4.42, 3.978, 19.679], [9.872, 6.98, 18.145], [9.732, 9.223, 23.802], [8.436, 7.473, 23.428], [4.31, 1.874, 16.866], [7.289, 2.224, 23.85], [1.491, 2.195, 18.267], [5.06, 7.704, 19.49], [0.599, 9.226, 22.33], [1.297, 0.347, 14.304], [6.963, 3.977, 22.037], [8.868, 7.036, 15.562], [8.308, 5.589, 20.023], [2.709, 0.641, 17.301], [6.959, 7.474, 22.044], [3.185, 3.976, 23.438], [9.732, 5.724, 23.799], [8.436, 3.974, 23.426], [0.428, 5.7, 20.194], [0.552, 2.099, 20.099], [4.482, 5.727, 23.814], [7.878, 0.11, 19.016], [2.039, 5.727, 23.858], [9.457, 4.023, 19.676], [3.081, 5.258, 18.968], [7.108, 7.699, 18.899], [4.484, 9.229, 23.808], [5.846, 5.724, 22.335], [3.326, 7.937, 15.14], [2.363, 3.001, 11.615], [8.151, 3.724, 18.136], [9.456, 2.6, 14.077], [5.756, 3.988, 14.005], [2.897, 6.927, 13.591], [7.762, 1.268, 16.738], [6.557, 5.076, 15.528], [8.212, 0.252, 11.903], [1.762, 7.84, 17.716], [6.758, 9.447, 17.311], [1.06, 5.96, 16.237], [4.858, 7.942, 17.526], [3.458, 9.229, 19.184], [6.818, 8.424, 12.345], [6.909, 5.5, 17.782], [8.297, 5.601, 14.427], [-0.035, 7.902, 16.422], [4.977, 2.177, 14.945], [5.895, 0.225, 13.225], [1.578, 4.215, 15.414], [9.736, 0.829, 15.125]]}, "run_times": ["melt and quench of 2 cells with the learned potential PET-MAD, 64 runs (166 atoms): 1,982 to 6,646 s each on 4 vCPUs (AMD EPYC, Intel Xeon).", "r²SCAN relaxation, 126 runs (166 atoms): 110 to 870 s each on 16 vCPUs (AMD EPYC, Intel Xeon).", "HSE06 single point, 4 runs (166 atoms): 451 to 991 s each on 16 vCPUs (AMD EPYC, Intel Xeon)."]}